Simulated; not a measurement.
{"formula": "Co2MnFe3(PO4)6", "space_group": "R3", "property": "effective masses", "method": {"name": "r²SCAN+U without spin–orbit coupling or phonons, as the bare bands' conductivity masses, averaged over each edge's carriers at 300 K", "program": "The DFT code and BoltzTraP2 26.3.1"}, "notes": ["A carrier's mass is the harmonic mean over directions.", "The distance to the next band is the least at one k-point, among the states within 0.1 eV of the edge.", "The masses are averaged over magnetic domains.", "A density-of-states mass is that of one band with both spins which would hold as many carriers.", "The moments are held in their order, which a real crystal may have lost at 300 K. Another order, even of nearly the same energy, can halve or double a heavy mass.", "These masses can depend strongly on the U, and with the same U two codes differed by a quarter in one of our tests. Real carriers in such a crystal may hop as small polarons, which are left out.", "Coordinates of k are in the reciprocal axes of the conventional cell.", "The remaining notes are on the crystal's structure and ground state.", "In our tests on oxides, the gap in r²SCAN with a U missed measured ones by 0.5 eV on average, and was about as often too wide as too narrow.", "r²SCAN+U can choose the wrong magnetic order, or give one to a crystal that really has none."], "caution": "Some of these results are doubtful; see the notes after them.", "values": {"electron_mass_mₑ": 22, "electron_masses_by_direction_mₑ": {"in the ab plane": 36, "along c": 13}, "electron_density_of_states_mass_mₑ": 9.5, "effective_density_of_conduction_states_at_300_K_per_cm3": 7.3e+20, "conduction_bottom_at": "Γ", "distance_to_the_next_conduction_band_of_its_spin_eV": 0.05, "distance_to_the_conduction_bottom_of_the_other_spin_eV": 1.21, "hole_mass_mₑ": 6.8, "hole_masses_by_direction_mₑ": {"in the ab plane": 5.0, "along c": 25}, "hole_density_of_states_mass_mₑ": 5.2, "effective_density_of_valence_states_at_300_K_per_cm3": 3e+20, "valence_top_at": "Γ", "distance_to_the_next_valence_band_of_its_spin_eV": 0.01, "distance_to_the_valence_top_of_the_other_spin_eV": 0.09}, "structure": {"cell": {"a": 8.514, "c": 20.249}, "sites": [["Co", "3a", 0, 0, -0.0013], ["Co", "3a", 0, 0, 0.4979], ["Mn", "3a", 0, 0, 0.6407], ["Fe", "3a", 0, 0, 0.1449], ["Fe", "3a", 0, 0, 0.3565], ["Fe", "3a", 0, 0, 0.8537], ["P", "9b", 0.0016, 0.2981, 0.2518], ["P", "9b", 0.0037, 0.7099, 0.7473], ["O", "9b", 0.012, 0.1778, 0.927], ["O", "9b", 0.0091, 0.2032, 0.3131], ["O", "9b", 0.0239, 0.817, 0.8092], ["O", "9b", 0.0176, 0.8299, 0.4242], ["O", "9b", 0.1322, 0.4671, 0.8556], ["O", "9b", 0.1476, 0.6727, 0.3521], ["O", "9b", 0.1723, 0.6869, 0.7357], ["O", "9b", 0.1693, 0.4934, 0.2435]], "relaxed_in": "r²SCAN+U (U = 2.3 eV on Co, 1.7 eV on Mn and 2.5 eV on Fe)", "starting_structure": "a calculated one from the Materials Project"}, "ground_state": {"method": "r²SCAN+U", "program": "dft", "energy_above_hull_meV_per_atom": 41, "magnetic_order": "ferrimagnetic", "kind_of_order_is_decided_in_this_method": false}, "notes_on_the_results": {"notes": ["HSE06 puts the conduction bottom at zone-boundary point k = (0.5, 0, 0.5), so the electrons' masses may differ from these.", "HSE06 puts the valence top at zone-boundary point k = (0.5, 0, 0.5), so the holes' masses may differ from these.", "The gap of these bands, 0.65 eV, is well under HSE06's, 1.64, but HSE06 can overstate the gaps of such compounds, so either may be the nearer.", "The remaining notes are on the crystal's structure and ground state.", "The magnetic order is undecided, since the runs disagree on how the lowest states rank.", "Against the structure on which the magnetic orders were first compared, the lowest one's relaxation strains the crystal by up to 1.0% and shifts atoms by up to 0.09 Å."], "on_the_method": {"known_error": "We have no test on magnets or on bands as narrow as its electrons' and holes', whose masses depend strongly on the functional and the U, and whose real carriers often hop as small polarons."}}, "run_times": {"this_property": ["r²SCAN+U single point with band energies, 6 runs (36 atoms, 144 k-points, spin-polarised): from 2.0 min (bands at 1 k-point) to 8.2 min (bands at 320 k-points) on 16 vCPUs (AMD EPYC), summing to 29 min.", "BoltzTraP2, band interpolation and Boltzmann transport (36 atoms, 16 bands, 499 irreducible k-points): 9 s on 4 vCPUs (AMD EPYC).", "Together these used 7.8 vCPU-hours."]}}